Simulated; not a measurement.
{"formula": "MgCo3Si7", "space_group": "R-3c", "property": "Bader charges", "method": {"name": "r²SCAN, with Bader's analysis of the density", "program": "our DFT code", "known_error": "In our tests on over 100 crystals, our DFT code's and VASP's mean charges of an element differed by 0.01 e in the median, and by about 0.3 e at most, in perchlorates, where our DFT code's match a calculation with all the electrons."}, "notes": ["Sites are numbered by element in the order of the structure's list, and are given only where an element's atoms differ by 0.05 e or more.", "A Bader charge is not an oxidation state: in a salt it's usually smaller, and in an alloy it also counts how the atoms share the space.", "Our own script averages the atoms' charges, and gives any maximum of the density on a bond between two like atoms of a non-metal or metalloid to those atoms.", "Electrons between the atoms, as in an electride, count as an atom's unless the density has a maximum there.", "The remaining notes are on the crystal's structure and ground state.", "r²SCAN puts the magnetic metals Cr, Fe and Co too low in energy beside many of their compounds, so one that has been made can seem unstable, most of all where that element is among its competing phases."], "structure": {"cell": {"a": 7.161, "c": 18.89}, "sites": [["Mg", "6b", 0, 0, 0], ["Co", "18e", 0.3228, 0, 0.25], ["Si", "6a", 0, 0, 0.25], ["Si", "36f", 0.0136, 0.2108, 0.1368]], "relaxed_in": "r²SCAN", "starting_structure": "a guess, made by putting other elements into another crystal's structure, and relaxing or resizing it with learned potentials"}, "values": {"mean_charges_e": {"Mg": 1.67, "Co": -0.92, "Si": 0.16}, "charges_of_unlike_sites_e": {"Si1": 0.36, "Si2": 0.12}, "mean_basin_volumes_Å3": {"Mg": 5.5, "Co": 13.9, "Si": 13.2}}, "ground_state": {"method": "r²SCAN", "program": "our DFT code", "energy_above_hull_meV_per_atom": 112, "magnetic_order": "none"}, "run_times": {"this_property": ["Our DFT code, r²SCAN single point with Bader charges (22 atoms, 7×7×7 k-mesh): 52 s on 16 vCPUs (Intel Xeon)."]}}